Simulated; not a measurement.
{"formula": "Ba2AlNbO6", "space_group": "Fm-3m", "property": "point defect", "of": {"defect": "F on O's site"}, "method": {"name": "r²SCAN supercell at one k-point, searched from several starting structures in PBEsol, relaxed in VASP, given its energies by single points in our DFT code, corrected for its size, and set against HSE06's band edges", "program": "VASP 6.6.1 for the supercells' structures, with our DFT code for their energies, our DFT code for the band edges and the permittivity, and pydefect 0.10.1 for the correction", "known_error": "Twenty donors' levels were 0.15 eV from measured ones on average, but the seven deeper than 0.1 eV were 0.4 off and the worst 1.4; formation energies were 0.5 eV off for Schottky and Frenkel pairs, nearly all in halides, and a like calculation of neutral oxygen vacancies was 0.8 eV off. All those tests but the oxygen vacancies' had VASP's energies for the supercells, and not our DFT code's. The cells weren't relaxed again in our DFT code, which would usually change the energies only slightly. A capture's relaxation and emission peak are more sensitive to that."}, "notes": ["Charges from +1 to −1 were calculated, in a supercell of 60 atoms whose images lie 9.8 Å apart. There, at one mean-value k-point, away from Γ, VASP relaxed eight defect structures with PBEsol, and then, with r²SCAN, the best at each charge that the defect held. A relaxation stops, often at its first step in the second functional, once it is predicted to gain under 4 meV more in the first or 8 meV in the second, and that gain is counted. One that runs out of steps may have up to 50 meV left. The size correction (after Kumagai and Oba) uses a static permittivity of 28.", "Only the nearest neighbours are listed, so longer bonds may be left out. In such a compound of Nb, HSE06's gap may be too wide as well as too narrow, and the levels' depths err with it. The edges' error also passes into the formation energies of charged states, and of those with a shallow or localised carrier.", "The remaining notes are on the crystal's structure and ground state.", "In a wide-gap oxide of Ti, V, Nb, Ta, Mo or W, the gap in r²SCAN is typically 0 to 15% below the measured edge of absorption, by our tests."], "caution": "Some of these results are doubtful; see the notes after them.", "structure": {"cell": {"a": 7.976}, "sites": [["Ba", "8c", 0.25, 0.25, 0.25], ["Al", "4a", 0, 0, 0], ["Nb", "4b", 0.5, 0.5, 0.5], ["O", "24e", 0.2476, 0, 0]], "relaxed_in": "r²SCAN", "starting_structure": "a calculated one from the Alexandria database"}, "values": {"host_band_gap_eV": 4.49, "stable_charges": [1, 0], "further_charges_may_be_stable": true, "transition_levels": [{"charges": "+1/0", "above_valence_band_eV": 3.73, "below_conduction_band_eV": 0.76, "kind": "electron localised at the defect"}], "formation_energy_with_fermi_level_at_valence_band_top_eV": {"+1": -2.63, "0": 1.09}, "formation_energy_with_fermi_level_in_mid_gap_eV": -0.39, "growth_for_these_energies": {"favours_the_defect": "most", "chemical_potentials_from_elements_at_0_K_eV": {"F": -5.56, "O": -4.38}, "in_equilibrium_with": ["the phases into which the crystal would decompose, in its place", "solid Ba₅Nb₄O₁₅ from the Materials Project", "solid Ba₄AlNbO₈ (structure by analogy)", "solid Ba₃AlO₄F (structure by analogy)", "solid Ba₇Nb₆O₂₁ (structure by analogy)"]}, "unpaired_electrons": {"+1": 0, "0": 1}, "capture_of_a_carrier": {"charge_before": 0, "captures": "hole", "zero_phonon_line_eV": 3.73, "relaxation_energy_eV": 0.95, "mean_phonon_energy_meV": 78, "huang_rhys_factor": 12.3, "classical_barrier_to_nonradiative_capture_eV": 2.02, "emission_peak_if_radiative_eV": 2.78, "emission_width_at_300_K_eV": 0.67}}, "ground_state": {"method": "r²SCAN", "program": "our DFT code", "energy_above_hull_meV_per_atom": 10, "magnetic_order": "none"}, "notes_on_the_results": {"notes": ["Aligned by the mean electrostatic potential, HSE06's valence-band top lies 0.78 eV below r²SCAN's, and its conduction-band bottom 0.31 eV above r²SCAN's, whose gap is 3.40 eV with the supercell's settings. Unless it is said below, a deep level stays put while those edges move, so its depth changes by that edge's shift.", "The formation energies and levels are from single points in our DFT code with r²SCAN, at the same k-point, on the structures that VASP relaxed: the perfect cell's and the defect's at charges of +1 and 0, and also as the trapped electron distorts it. The elements' energies are our DFT code's too, as the chemical potentials are. The structures, the spins, the orbitals that decide which states count and the relaxation that follows a capture are VASP's. So are r²SCAN's own gap and band edges above, and the energy by which the perfect crystal traps a carrier, which therefore compares only roughly with the energies here.", "At the level (+1/0) the electron is localised on a single Nb (one with 1 F and 5 O neighbours). Its energy is taken from the orbital that it fills, in the distorted cell with that orbital empty, since r²SCAN would spread it out, and moves with the conduction-band bottom from r²SCAN to HSE06. It isn't known whether the defect can turn negative, since no starting structure put a second electron into the first one's distortion.", "At a charge of +1, it has 1 Al at 2.02 Å, 1 Nb at 2.27 Å and 4 Ba at 2.84 Å, where O had 1 Al at 1.97 Å, 1 Nb at 2.01 Å and 4 Ba at 2.82 Å. At a charge of 0 the defect has the localised electron. 76% of its orbital is on one Nb, with 13% in all on two O nearby. The Nb's 5 bonds to O, of 1.89 to 2.00 Å, lengthen by between 0.01 and 0.10 Å, and its bond to F, of 2.27 Å, hardly changes.", "These energies put the crystal 10 meV per atom above its competing phases of other formulas, which is within the functional's error, so it is taken as level with them, which narrows the chemical potentials' range or fixes them.", "At a charge of 0 the defect can capture a hole from the valence-band top, which frees 3.73 eV. The atoms then move, by 1.6 amu^½ Å in mass-weighted distance, and give 0.95 eV to phonons, so the emission peaks at 2.78 eV. Of that relaxation, 0.37 eV is the correction for the cell's size, mostly for the ions' polarisation beyond it. The motion and its forces are only those within the cell. By the forces that set off that motion, the phonons' mean energy is 78 meV, and so the Huang–Rhys factor is 12. That makes the band 0.64 eV wide at half its height in the cold, and 0.67 eV at 300 K. The two states' parabolas cross 2.0 eV up, which is the classical barrier to capture without light. Any error in HSE06's gap passes into these energies. Stiff modes rule the phonons' mean energy, so the Huang–Rhys factor is a lower bound. The hole is taken from its band's edge, though by this method it first traps itself in this crystal, by 0.30 eV, which would lower the zero-phonon line by as much. In our tests in GaN, this method's emission peaks were 0.15 to 0.9 eV too low.", "At a charge of −1 the extra electrons spread widely from each of the search's usual starting structures that settled in PBEsol, whose conduction band lies too low. So three distorted starting structures were relaxed again at a k-point where that band lies 0.05 eV higher. None gave a settled structure with those electrons localised in the gap. A DX centre isn't ruled out.", "By this method an electron also traps itself in the perfect crystal, by 0.45 eV, so no more than the rest of its depth binds it to the defect.", "F₂ and O₂ are taken as no richer than at 1000 K and 1 bar, and all else is at 0 K. With the Fermi level less than 2.63 eV above the valence-band top its energy is below zero, so it would form until it had pushed the Fermi level back."]}, "run_times": {"this_property": ["Our DFT code, r²SCAN single point (10 atoms, 4×4×4 k-mesh): 4 s on 4 vCPUs (AMD EPYC).", "Our DFT code, HSE06 single point (10 atoms, 4×4×4 k-mesh): 10 s on 16 vCPUs (AMD EPYC).", "Our DFT code, r²SCAN single point with band energies (10 atoms, 5×5×5 k-mesh, bands at 4 k-points): 6 s on 4 vCPUs (AMD EPYC).", "Our DFT code, r²SCAN DFPT Γ-point phonons, permittivity and Born charges with their ground state (10 atoms, 4×4×4 k-mesh, further k-points of its own for the field's response): 22 s on 4 vCPUs (AMD EPYC).", "pydefect, finite-size charge corrections, 11 runs: 2 to 3 s each on 4 vCPUs, summing to 27 s.", "Our DFT code, r²SCAN single point, 4 runs (60 atoms, 1 k-point): from 14 s (charged cell) to 27 s (spin-polarised) on 4 vCPUs (Intel Xeon), summing to 76 s.", "Our DFT code, r²SCAN single point with band energies (10 atoms, 5×5×5 k-mesh, bands at 16 k-points): 9 s on 4 vCPUs (Intel Xeon).", "Its runs, timed or not, include those on the perfect crystal, and any on an element, but not those behind its hull of competing phases."]}}